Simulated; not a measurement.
{"formula": "K2MnSnI6", "space_group": "R-3", "property": "magnetic ground state among collinear orders", "method": {"name": "r²SCAN+U+rVV10 (U = 1.7 eV on Mn)", "program": "dft", "known_error": "On oxides and halides with a U in our tests, it told rightly whether a magnet has a net moment or is an antiferromagnet in 158 of 184, missed measured ordered moments by 0.3 μB on average, and gave an order to 10 of 11 that really have none. Its competing phases and elements may have used any of our builds. Put on one zero, their energies agreed within 0.13 meV per atom in nine of ten, but about one magnetic run in fifty ended in another state."}, "notes": ["The moments are spins alone, and a site's is that within a sphere whose radius is about 0.4 of its atom's shortest bond.", "The values with spin–orbit coupling rest on a further run, with no atom moved and the spins started along c. All the others leave it out.", "In our tests on five chlorides and bromides, the gap in r²SCAN with a U was up to 1.5 eV too narrow."], "caution": "Some of these results are doubtful; see the notes after them.", "values": {"magnetic_order": "antiferromagnetic", "kind_of_order_is_decided_in_this_method": true, "net_moment_μB_per_formula_unit": 0.0, "site_moments_μB": {"Mn": [4.62, -4.62]}, "with_spin_orbit": {"sizes_of_spin_moments_μB": {"Mn": 4.61}}, "without_it_on_the_same_k_points": {"sizes_of_spin_moments_μB": {"Mn": 4.62}}, "list_of_orders": [{"order": "the ground state's order (spins opposed in 1/3 of the Mn–Mn pairs at 8.25 Å)", "energy_meV_per_magnetic_atom": -8.6}, {"order": "spins opposed in all of the Mn–Mn pairs at 8.25 Å", "energy_meV_per_magnetic_atom": -8.4}, {"order": "spins opposed in 2/3 of the Mn–Mn pairs at 8.25 Å", "energy_meV_per_magnetic_atom": -0.9}, {"order": "parallel spins", "energy_meV_per_magnetic_atom": 0}]}, "structure": {"cell": {"a": 8.34, "c": 20.084}, "sites": [["K", "6c", 0, 0, 0.2196], ["Mn", "3a", 0, 0, 0], ["Sn", "3b", 0, 0, 0.5], ["I", "18f", 0.0167, 0.4155, 0.748]], "relaxed_in": "r²SCAN+U+rVV10 (U = 1.7 eV on Mn)", "starting_structure": "a calculated one from the Alexandria database"}, "ground_state": {"method": "r²SCAN+U+rVV10", "program": "dft", "energy_above_hull_meV_per_atom": 48}, "notes_on_the_results": {"notes": ["By their coarse meshes of k-points, the list's energies can be several meV off.", "Spins are opposed in 1/3 of the Mn–Mn pairs at 8.25 Å and in 2/3 at 8.34 Å. The spins form alternating (101) layers, 6.8 Å apart. With its spins parallel, the net moment is 5.00 μB per formula unit, which counts the spin outside the spheres too.", "This is the lowest state found from four collinear starts. The list's distances and energies, per Mn, are from rougher runs with fewer k-points, on the structure relaxed from parallel spins. With the full k-points, and relaxed only where that promised a gain, this state lies 3.4 meV per Mn below parallel spins. Relaxing this order promised next to no gain, so its structure is the one to which the parallel start relaxed."]}}